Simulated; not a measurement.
{"material": "amorphous Zn₀.₆Sc₀.₄O₁.₂ on SiGe₃", "family": "amorphous insulators on silicon, germanium and other cubic channels", "design": {"channel": "SiGe3", "host": "Zn", "guest": "Sc", "share": 0.4, "nitrogen": 0}, "what": "one cell of amorphous Zn₀.₆Sc₀.₄O₁.₂", "formula": "Sc22Zn33O66", "method": "Quenched from the melt with the learned potential PET-MAD, which also gave the vibrations, and relaxed with its cell in r²SCAN (our DFT code). The gap with vibrations is from one snapshot, so its difference from the gap at rest is noisy. A gap is at Γ. It passes over one filled level for every 20 anions, and up to as many empty ones that are spread over fewer than ten atoms. The optical permittivity is from r²SCAN in VASP.", "check_against_measurements": {"summary": "This method failed its check, against internal photoemission from one group on 12 channels and photoemission from seven groups on silicon. Between channels, a change in the insulator's conduction edge over the channel's valence edge was 0.68 eV off (root mean square), where 0.5 was allowed and predicting no change gives 0.70. A change of insulator was 0.69 eV off for electrons, against 0.64, and 0.87 for holes, against 0.92. Without silica, both were about twice as far off as predicting no change. Against internal photoemission, the conduction edges of insulators other than silica lay 0.5 eV too low on silicon, on average, and 0.5 eV too high on germanium. Barriers for holes were 0.7 eV too high on average, and Al₂O₃'s and HfO₂'s on silicon 0.9 to 2.3 eV too high. Nine of the alloy channels weren't compared, SiGe among them. The channel's gap, which the barrier for electrons subtracts, is unchecked, as are the density, the permittivity and the bonds.", "properties": {}}, "caveats": ["By our own rule, a cell is partly crystallised if its cations' strongest Bragg peak is over half a perfect crystal's. Glassy ones have 0.15 to 0.4 of it, and some lie between.", "The hybrid's gaps of these glasses can miss those of real films by about 2 eV either way. Silica's is 9.9 eV against a measured 8.9 (Afanas'ev and Stesmans, 2000)."], "quench_ps": 15.3, "partly_crystallised": false, "density_g_cm3": 4.711, "optical_permittivity_zz": 4.161, "gap_ev": {"r2scan": 2.454, "hse06": 3.592, "dielectric_dependent_pbe0": 4.234, "dielectric_dependent_pbe0_with_vibrations": 4.033}, "cations": {"Sc": {"anions_around": 5.682, "median_bond_angstrom": 2.107}, "Zn": {"anions_around": 4.03, "median_bond_angstrom": 1.987}}, "largest_force_left_ev_angstrom": 0.017, "structure_from_learned_potential": {"lattice_angstrom": [[11.41, 0.0, 0.0], [0.0, 11.41, 0.0], [0.0, 0.0, 11.41]], "sites_fractional": [["O", 0.2679, 0.7646, 0.4862], ["Zn", 0.8973, 0.3359, 0.1133], ["O", 0.4728, 0.5989, 0.4731], ["O", 0.3009, 0.9213, 0.805], ["Sc", 0.4846, 0.5301, 0.3045], ["O", 0.338, 0.9898, 0.5687], ["Sc", 0.3274, 0.299, 0.4112], ["O", 0.1794, 0.2293, 0.4965], ["Sc", 0.6513, 0.8097, 0.2755], ["O", 0.3737, 0.5923, 0.91], ["O", 0.3114, 0.4136, 0.5457], ["O", 0.1548, 0.5719, 0.0963], ["Zn", 0.6036, 0.0822, 0.2139], ["O", 0.8903, 0.1642, 0.1175], ["Sc", 0.2856, 0.5929, 0.5186], ["O", 0.6115, 0.0847, 0.3894], ["Sc", 0.694, 0.2696, 0.7539], ["Sc", 0.7572, 0.5857, 0.8286], ["Sc", 0.263, 0.232, 0.8955], ["Sc", 0.2861, 0.8308, 0.647], ["Zn", 0.5879, 0.5138, 0.5811], ["Zn", 0.8052, 0.1199, 0.9792], ["Zn", 0.7402, 0.0106, 0.7421], ["Zn", 0.7172, 0.9589, 0.4524], ["O", 0.1022, 0.8334, 0.6974], ["Sc", 0.4208, 0.0304, 0.4113], ["Zn", 0.1747, 0.8395, 0.3735], ["O", 0.8053, 0.9208, 0.2981], ["Sc", 0.5986, 0.2339, 0.5115], ["O", 0.6158, 0.6151, 0.7268], ["O", 0.8843, 0.6333, 0.2677], ["Zn", 0.7868, 0.7085, 0.587], ["O", 0.4279, 0.192, 0.5111], ["O", 0.6105, 0.1089, 0.6784], ["Zn", 0.3986, 0.3352, 0.6839], ["O", 0.8687, 0.7048, 0.7399], ["Zn", 0.0528, 0.154, 0.0503], ["Sc", 0.6153, 0.3949, 0.0259], ["O", 0.285, 0.902, 0.087], ["O", 0.2482, 0.3675, 0.7663], ["O", 0.0509, 0.8252, 0.95], ["O", 0.3274, 0.656, 0.6899], ["Zn", 0.9814, 0.4185, 0.8442], ["Zn", 0.8879, 0.8008, 0.8952], ["O", 0.5622, 0.3568, 0.6502], ["O", 0.4808, 0.8348, 0.6688], ["O", 0.562, 0.2442, 0.1494], ["O", 0.3447, 0.4159, 0.2832], ["O", 0.5999, 0.2787, 0.9004], ["O", 0.1283, 0.5601, 0.6206], ["O", 0.5789, 0.3755, 0.3939], ["Sc", 0.2522, 0.0696, 0.1739], ["Zn", 0.5438, 0.6662, 0.0593], ["O", 0.3567, 0.1681, 0.7548], ["O", 0.6891, 0.7812, 0.4651], ["O", 0.7683, 0.9122, 0.8775], ["O", 0.3617, 0.1498, 0.0278], ["Zn", 0.9285, 0.8028, 0.3326], ["O", 0.9856, 0.4194, 0.4929], ["Zn", 0.0216, 0.589, 0.4891], ["Zn", 0.9199, 0.0509, 0.2487], ["Zn", 0.1091, 0.8646, 0.1063], ["Zn", 0.9855, 0.3212, 0.3581], ["O", 0.2878, 0.3748, 0.0125], ["Zn", 0.0433, 0.6724, 0.7226], ["Zn", 0.1317, 0.3832, 0.0965], ["Sc", 0.1352, 0.3816, 0.6099], ["O", 0.1795, 0.2284, 0.1576], ["O", 0.0094, 0.3309, 0.9842], ["O", 0.0062, 0.3195, 0.7087], ["O", 0.5095, 0.7814, 0.9408], ["O", 0.1591, 0.572, 0.3852], ["O", 0.0829, 0.5598, 0.8455], ["O", 0.6416, 0.618, 0.2681], ["Zn", 0.2507, 0.5368, 0.8011], ["O", 0.8039, 0.4254, 0.7834], ["Sc", 0.4615, 0.0164, 0.7245], ["Zn", 0.8772, 0.1374, 0.5498], ["Sc", 0.7783, 0.6087, 0.12], ["Zn", 0.2722, 0.1384, 0.6104], ["O", 0.0473, 0.9395, 0.4281], ["O", 0.7582, 0.5381, 0.5378], ["O", 0.5371, 0.9182, 0.1657], ["Sc", 0.3299, 0.5411, 0.0637], ["Zn", 0.0859, 0.0979, 0.4554], ["O", 0.0731, 0.0186, 0.1653], ["Sc", 0.9829, 0.8988, 0.5847], ["O", 0.6581, 0.5603, 0.9786], ["O", 0.0791, 0.7714, 0.2453], ["Sc", 0.4735, 0.6928, 0.7887], ["O", 0.4851, 0.4567, 0.1182], ["O", 0.2879, 0.9552, 0.3117], ["O", 0.4156, 0.665, 0.1827], ["Sc", 0.3905, 0.8384, 0.2208], ["Zn", 0.1374, 0.9367, 0.8463], ["O", 0.1171, 0.111, 0.8901], ["Sc", 0.6357, 0.9016, 0.9965], ["O", 0.674, 0.0629, 0.0598], ["O", 0.8148, 0.9727, 0.5894], ["Zn", 0.9962, 0.1639, 0.7746], ["O", 0.6995, 0.7663, 0.1052], ["O", 0.3688, 0.1638, 0.2867], ["Zn", 0.6539, 0.3372, 0.2572], ["O", 0.7526, 0.4147, 0.144], ["Zn", 0.5177, 0.7661, 0.5142], ["Zn", 0.8569, 0.4052, 0.6056], ["Zn", 0.5301, 0.1443, 0.9805], ["O", 0.8265, 0.1526, 0.8184], ["Sc", 0.0656, 0.5879, 0.2477], ["O", 0.941, 0.737, 0.4987], ["Zn", 0.3822, 0.907, 0.951], ["Sc", 0.3806, 0.2923, 0.1497], ["O", 0.0077, 0.4134, 0.2237], ["O", 0.7682, 0.2593, 0.5781], ["O", 0.9377, 0.1638, 0.3842], ["Zn", 0.0545, 0.6489, 0.983], ["O", 0.8801, 0.6399, 0.9784], ["O", 0.519, 0.0009, 0.8892], ["O", 0.4952, 0.8615, 0.3722], ["O", 0.0236, 0.0739, 0.629], ["Zn", 0.764, 0.586, 0.3814]]}, "structure_after_r2scan": {"lattice_angstrom": [[11.452, -0.002, -0.162], [-0.002, 11.375, 0.092], [-0.162, 0.092, 11.375]], "sites_fractional": [["O", 0.264, 0.7653, 0.4844], ["Zn", 0.8974, 0.3343, 0.1092], ["O", 0.4725, 0.5988, 0.4741], ["O", 0.3018, 0.9198, 0.8037], ["Sc", 0.4892, 0.5272, 0.3074], ["O", 0.3361, 0.9912, 0.5675], ["Sc", 0.3204, 0.2995, 0.4066], ["O", 0.1752, 0.231, 0.4928], ["Sc", 0.6507, 0.8065, 0.2786], ["O", 0.3724, 0.5943, 0.9121], ["O", 0.3096, 0.4128, 0.5423], ["O", 0.1568, 0.572, 0.0971], ["Zn", 0.6066, 0.0797, 0.2161], ["O", 0.891, 0.1626, 0.1131], ["Sc", 0.2873, 0.5934, 0.519], ["O", 0.6099, 0.0855, 0.3917], ["Sc", 0.6959, 0.2709, 0.7559], ["Sc", 0.759, 0.5853, 0.8316], ["Sc", 0.2629, 0.2323, 0.8943], ["Sc", 0.2849, 0.8311, 0.645], ["Zn", 0.5894, 0.5156, 0.5856], ["Zn", 0.804, 0.1112, 0.9765], ["Zn", 0.7408, 0.0109, 0.7406], ["Zn", 0.7154, 0.9586, 0.4528], ["O", 0.1028, 0.834, 0.6957], ["Sc", 0.4193, 0.0306, 0.4111], ["Zn", 0.1714, 0.8456, 0.3705], ["O", 0.8026, 0.9196, 0.2993], ["Sc", 0.5957, 0.2337, 0.5137], ["O", 0.615, 0.6151, 0.7301], ["O", 0.8863, 0.63, 0.2733], ["Zn", 0.7889, 0.7093, 0.5874], ["O", 0.4247, 0.1942, 0.5098], ["O", 0.6087, 0.109, 0.6787], ["Zn", 0.3981, 0.3348, 0.6817], ["O", 0.8691, 0.7053, 0.7422], ["Zn", 0.051, 0.1552, 0.0477], ["Sc", 0.6173, 0.3932, 0.0287], ["O", 0.2835, 0.9015, 0.085], ["O", 0.2487, 0.3686, 0.7644], ["O", 0.0521, 0.8254, 0.9472], ["O", 0.328, 0.6556, 0.6893], ["Zn", 0.9826, 0.4186, 0.8412], ["Zn", 0.8888, 0.8029, 0.8936], ["O", 0.5611, 0.3565, 0.6508], ["O", 0.4796, 0.8353, 0.6702], ["O", 0.5645, 0.2439, 0.1522], ["O", 0.3453, 0.4168, 0.2778], ["O", 0.6057, 0.2773, 0.9027], ["O", 0.1287, 0.5605, 0.6204], ["O", 0.5815, 0.3761, 0.3928], ["Sc", 0.2521, 0.0698, 0.1704], ["Zn", 0.5449, 0.6615, 0.0617], ["O", 0.3562, 0.1683, 0.7543], ["O", 0.687, 0.7832, 0.4687], ["O", 0.7693, 0.916, 0.8825], ["O", 0.3638, 0.1502, 0.0273], ["Zn", 0.9276, 0.8019, 0.3311], ["O", 0.98, 0.4228, 0.4891], ["Zn", 0.0224, 0.5917, 0.4858], ["Zn", 0.9193, 0.0494, 0.2468], ["Zn", 0.1072, 0.8653, 0.1047], ["Zn", 0.9778, 0.3249, 0.3557], ["O", 0.2886, 0.3755, 0.0111], ["Zn", 0.0429, 0.6728, 0.7199], ["Zn", 0.1334, 0.3852, 0.0952], ["Sc", 0.1345, 0.3825, 0.6064], ["O", 0.1812, 0.2286, 0.1538], ["O", 0.0091, 0.3309, 0.9831], ["O", 0.0063, 0.3213, 0.7057], ["O", 0.5109, 0.7806, 0.9429], ["O", 0.1586, 0.5678, 0.3866], ["O", 0.083, 0.5598, 0.8453], ["O", 0.6449, 0.6148, 0.2724], ["Zn", 0.2497, 0.5371, 0.8017], ["O", 0.8052, 0.4255, 0.786], ["Sc", 0.4604, 0.0168, 0.7261], ["Zn", 0.8732, 0.1394, 0.5483], ["Sc", 0.7803, 0.6073, 0.1226], ["Zn", 0.2722, 0.14, 0.6075], ["O", 0.0443, 0.9428, 0.4241], ["O", 0.7576, 0.5388, 0.5428], ["O", 0.5376, 0.9158, 0.1663], ["Sc", 0.3311, 0.5415, 0.0665], ["Zn", 0.0791, 0.1021, 0.4534], ["O", 0.0728, 0.0185, 0.164], ["Sc", 0.9822, 0.9013, 0.5821], ["O", 0.6608, 0.5591, 0.9805], ["O", 0.0755, 0.7711, 0.2443], ["Sc", 0.4737, 0.6926, 0.7914], ["O", 0.4891, 0.4583, 0.1182], ["O", 0.2884, 0.9547, 0.3094], ["O", 0.4183, 0.6647, 0.1843], ["Sc", 0.3907, 0.8371, 0.2214], ["Zn", 0.1403, 0.9366, 0.8448], ["O", 0.1189, 0.1109, 0.8897], ["Sc", 0.6362, 0.9005, 0.0001], ["O", 0.6753, 0.0615, 0.0631], ["O", 0.8147, 0.9735, 0.5905], ["Zn", 0.9964, 0.1638, 0.7725], ["O", 0.7002, 0.7643, 0.1097], ["O", 0.3678, 0.1642, 0.2858], ["Zn", 0.66, 0.3335, 0.2615], ["O", 0.7559, 0.4132, 0.149], ["Zn", 0.5179, 0.7666, 0.5171], ["Zn", 0.8586, 0.4046, 0.6067], ["Zn", 0.5313, 0.144, 0.9821], ["O", 0.8285, 0.1519, 0.817], ["Sc", 0.0665, 0.5867, 0.2462], ["O", 0.9411, 0.7389, 0.5001], ["Zn", 0.3832, 0.9049, 0.9528], ["Sc", 0.3841, 0.2915, 0.1492], ["O", 0.0091, 0.4135, 0.2194], ["O", 0.7662, 0.2605, 0.5796], ["O", 0.9288, 0.1666, 0.3813], ["Zn", 0.0547, 0.648, 0.9815], ["O", 0.8812, 0.6417, 0.9826], ["O", 0.5179, 0.0009, 0.8921], ["O", 0.4939, 0.8622, 0.3733], ["O", 0.0226, 0.0762, 0.6263], ["Zn", 0.7699, 0.5772, 0.3842]]}, "run_times": ["r²SCAN and HSE06 on the channel's crystal in our DFT code (8 atoms): 227 s on 16 vCPUs (AMD EPYC).", "melt, quench and vibrations of the glass with PET-MAD, 6 runs (121 atoms): 1,532 to 2,779 s each on 4 vCPUs (AMD EPYC, Intel Xeon).", "r²SCAN relaxation of the glass in our DFT code, 6 runs (121 atoms): 198 to 556 s each on 16 vCPUs (AMD EPYC, Intel Xeon).", "levels of the glass in our DFT code, once with HSE06 and twice with dielectric-dependent PBE0, 6 runs (121 atoms): 420 to 1,261 s each on 16 vCPUs (AMD EPYC, Intel Xeon).", "melt and quench of the insulator on the channel with PET-MAD, 10 runs (247 atoms): 689 to 1,807 s each on 16 vCPUs (AMD EPYC, Intel Xeon).", "r²SCAN relaxation of the stack in our DFT code, 10 runs (247 atoms): 240 to 1,325 s each on 16 vCPUs (AMD EPYC, Intel Xeon)."]}